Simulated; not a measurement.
{"formula": "FePt2", "space_group": "Cmcm", "property": "optical response and colour of a metal", "method": {"name": "r²SCAN", "program": "dft", "known_error": "In our tests on 21 metals, its reflectance near 633 nm missed the measured one by 4 percentage points in the median, but by 19 to 28 in copper, TiN and AuAl₂, and in an earlier test by 38 in VN."}, "notes": ["The spectrum is that of independent particles, without local fields or spin–orbit coupling. The free electrons' damping isn't calculated, but taken as 0.1 eV. The transitions between bands are smeared by 0.1 eV, and their lifetimes, which would smooth peaks and dips, are left out.", "A reflectance is a flat surface's at normal incidence, and the colour is that of its mirror reflection in daylight. They and ε are means over polarisations. The film is free-standing and has that mean ε, and the sunlight is AM1.5G. The sphere is far smaller than the wavelength, and a value for a range is a mean over photon energy.", "These are the figures of the magnetic order that is given, and can change much with that order. The plasma energy and colour can be far off if the moments are false.", "The lowest plasmon is taken as the first energy at which ε₁ rises through zero with an ε₂ under 2, or under 5 if that zero is sharp.", "The remaining notes are on the crystal's structure and ground state.", "r²SCAN puts the magnetic metals Cr, Fe and Co too low in energy beside many of their compounds, so one that has been made can seem unstable, most of all where that element is among its competing phases.", "r²SCAN can give a metal moments that are too large, or that the real one lacks, and can choose the wrong order."], "caution": "The crystal's structure or ground state is in some doubt; see the notes after the results.", "structure": {"cell": {"a": 3.81, "b": 11.589, "c": 3.928}, "sites": [["Fe", "4c", 0, 0.0856, 0.25], ["Pt", "4c", 0, 0.4216, 0.25], ["Pt", "4c", 0, 0.746, 0.25]], "relaxed_in": "r²SCAN", "starting_structure": "a calculated one from the Alexandria database"}, "values": {"unscreened_plasma_energy_of_free_electrons_eV": 4.86, "least_unscreened_plasma_energy_over_polarisations_eV": 4.59, "polarisation_of_plasmon_and_onset": "none, as they are those of the mean ε", "lowest_plasmon_eV": null, "interband_onset_eV": null, "reflectance_percent": {"450 nm": 64, "550 nm": 63, "633 nm": 64, "650 nm": 64}, "permittivity_at_633_nm": {"ε1": -5.1, "ε2": 33}, "interband_ε2": {"0.5 eV": 85, "0.75 eV": 49, "1 eV": 42, "1.25 eV": 39, "1.5 eV": 38, "2 eV": 32, "3 eV": 18, "5 eV": 6.1}, "plasmonic_quality_−ε1/ε2_at_633_nm": 0.15, "colour_CIELAB": {"L*": 84, "a*": 1, "b*": 0, "C*": 1}, "sunlight_absorbed_by_an_opaque_piece_percent": 34, "daylight_through_a_10_nm_film_percent": 14, "width_of_hyperbolic_range_eV": 0.0, "absorption_of_a_small_sphere_in_water_um2_per_um3": {"400 to 700 nm": 11, "700 to 1350 nm": 3.6}, "mean_interband_ε2_from_800_to_2500_nm": 47}, "ground_state": {"method": "r²SCAN", "program": "dft", "energy_above_hull_meV_per_atom": 16, "magnetic_order": "ferromagnetic"}, "notes_on_the_results": {"notes": ["The free electrons' plasma energy is 4.86 eV (5.0 along a, 4.6 along b and 5.0 along c). The mean ε₁ first rises through zero at 1.38 eV, but with an ε₂ of 39 that is too damped to count as a plasmon. The mean ε has no plasmon up to 24 eV.", "The mean ε₂ of the transitions between bands is already over 1 at 0.3 eV, the lowest energy that is looked at, so no onset is given.", "At 633 nm, depending on the polarisation, it reflects 62% along a, 66% along b and 65% along c, a contrast of 4 points.", "The absorption of a small sphere of it in water has no strong, clear peak between 0.5 and 5 eV, but rises to 88 μm² per μm³ by 5 eV. The sphere's plasmon needs ε₁ near −3.5 and a small ε₂.", "From 0.80 eV to 1.95 eV, ε₁ is negative for one polarisation and positive for another, and that is the widest of several such stretches. But to count as hyperbolic it has to be larger in size than ε₂ in both, and no such range is 0.05 eV wide. Within that stretch it comes nearest at 0.91 eV, where ε is −17 + 42i along a, 5.4 + 55i along b and −23 + 44i along c.", "The remaining notes are on the crystal's structure and ground state.", "Another structure of this formula, one from Alexandria in space group I4/mmm, lies 13 meV per atom below the crystal."]}, "run_times": {"this_property": ["r²SCAN single point with independent-particle optics (6 atoms, 972 k-points, 58 empty bands, spin-polarised): 20 min on 4 vCPUs (AMD EPYC)."]}}